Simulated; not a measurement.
{"formula": "Li4ScNp3S8", "space_group": "R-3m", "property": "relaxed structure and formation energy", "method": {"name": "r²SCAN", "program": "dft", "known_error": "On compounds of Pa to Cm in our tests, with or without rVV10, it missed over 50 measured formation enthalpies by 0.07 to 0.08 eV per atom and 147 volumes by 2.2% on average."}, "notes": ["A learned potential took the relaxation's first steps, and DFT finished it. No distortion of lower symmetry was looked for, except any that an order of spins or orbitals brings, so the crystal may be unstable against one.", "The values with spin–orbit coupling rest on a further run, with no atom moved and the spins started along c. All the others leave it out. With Pa to Cm we haven't tested the coupling's effect on the formation energy against measurement, and it can differ much between functionals and between programs.", "The hull is built from a list of measured and predicted phases of these elements, in the same method. Most of those were relaxed by a learned potential and then loosely by DFT, which in a few left the potential's cell as it was.", "In our tests the cohesive energies of 22 transition metals missed by 0.4 eV per atom on average, and a compound carries its elements' errors in proportion.", "In our tests the cohesive energies of Th to Cm missed by up to 1 eV per atom.", "A label such as Li1 counts that element's sites, in the structure's order.", "The formation energy is relative to bcc Li, hcp Sc (ferromagnetic in r²SCAN, unlike the real metal; the moments lower that metal by about 40 meV per Sc atom), α-Np and orthorhombic S₈.", "Our list of phases has no other structure of this formula, so none was compared.", "A partly filled 5f shell has several states in r²SCAN, and a calculation can end in one that is up to 0.1 eV per atom above the lowest, with another gap and another ranking of the magnetic orders.", "The moments on neptunium are the spins alone, without the orbital moment, which opposes the spin and is usually as large or larger. The real moments on neptunium, and their order, may be quite different, or they may vanish.", "Neptunium has no stable isotope, so this crystal is radioactive.", "r²SCAN can give a metal moments that are too large, or that the real one lacks, and can choose the wrong order."], "caution": "Some of these results are doubtful; see the notes after them.", "values": {"formation_energy_eV_per_atom": -1.913, "energy_above_hull_meV_per_atom": 40, "cohesive_energy_eV_per_atom": 4.85, "band_gap_eV": 0.0, "states_at_fermi_level_per_eV_per_atom": 0.01, "unenhanced_sommerfeld_coefficient_mJ_per_K2_per_mol_of_atoms": 0.02, "density_g_per_cm3": 5.2, "volume_Å3_per_atom": 20.75, "magnetic_order": "ferromagnetic", "kind_of_order_is_decided_in_this_method": false, "net_moment_μB_per_formula_unit": 12.0, "formation_energy_with_spin_orbit_eV_per_atom": -1.878, "band_gap_with_spin_orbit_eV": 0.0, "states_at_fermi_level_with_spin_orbit_per_eV_per_atom": 0.03, "dimensions_of_bonding": 3, "is_polar": false, "nearest_neighbours_Å": {"Sc–S": 2.64, "Li–S": 2.71, "Np–S": 2.77}, "neighbours": {"Li1": "6 S at 2.86 Å [LiS₆ octahedron, angles 87 to 93°]", "Li2": "6 S (4 at 2.71 and 2 at 2.73 Å) [LiS₆ octahedron, angles 87 to 93°]", "Sc": "6 S at 2.64 Å [ScS₆ octahedron]", "Np": "6 S (2 at 2.77 and 4 at 2.79 Å) [NpS₆ octahedron, angles 84 to 96°]", "S1": "3 Li at 2.73 Å and 3 Np at 2.77 Å", "S2": "1 Sc at 2.64 Å, 3 Li (2 at 2.71 and 1 at 2.86 Å) and 2 Np at 2.79 Å"}, "shortest_distances_of_other_pairs_Å": {"Li–Sc": 3.83, "Li–Np": 3.83, "Li–Li": 3.95, "Sc–Np": 3.95, "Np–Np": 3.95}, "lowest_mixture_of_other_formulas": [{"formula": "Np2S3", "space_group": "Pnma", "share_of_atoms": 0.469, "formation_energy_eV_per_atom": -2.181, "structure_is_from": "the Materials Project"}, {"formula": "Li2S", "space_group": "Fm-3m", "share_of_atoms": 0.281, "formation_energy_eV_per_atom": -1.511, "structure_is_from": "the Materials Project"}, {"formula": "LiScS2", "space_group": "R-3m", "share_of_atoms": 0.25, "formation_energy_eV_per_atom": -2.023, "structure_is_from": "the Materials Project"}], "energy_above_that_mixture_meV_per_atom": 40}, "structure": {"cell": {"a": 7.899, "c": 18.436}, "sites": [["Li", "3a", 0, 0, 0], ["Li", "9e", 0.5, 0, 0], ["Sc", "3b", 0, 0, 0.5], ["Np", "9d", 0.5, 0, 0.5], ["S", "6c", 0, 0, 0.2519], ["S", "18h", 0.1581, 0.8419, 0.5825]], "relaxed_in": "r²SCAN", "before_relaxation": {"source": "a calculated one from the Alexandria database", "left_out_as_compressed": true, "compared_with": "the relaxed cell, which is over 3% larger"}}, "notes_on_the_results": {"notes": ["The states at the Fermi level are averaged over about 0.1 eV. The mesh of k-points doesn't resolve so few, so they and the Sommerfeld coefficient are only rough.", "Another state ties with parallel spins, which are shown by convention.", "Through its 6 S, Li1 shares edges with 6 Li and 6 Np, and corners with 6 Sc. Through its 6 S, Li2 shares edges with 6 Li, 2 Sc and 4 Np, and corners with 6 Np. Through its 6 S, Sc shares edges with 6 Li and 6 Np, and corners with 6 Li. Through its 6 S, Np shares edges with 6 Li, 2 Sc and 4 Np, and corners with 6 Li.", "The magnetic order is undecided, since the lowest states are too close to rank with confidence.", "The gap depends on the order: in r²SCAN and on the same k-points, another state, with opposed spins and no net moment, has a gap of 0.22 eV.", "Any gap is under 0.05 eV, as the valence and conduction bands touch or nearly do. r²SCAN puts the filled 5f levels of neptunium too high and the empty ones too low, which can close a gap, and then makes its magnetic order unreliable.", "With spin–orbit coupling it has no gap, as the valence and conduction bands, of both spins together, overlap by at least 0.05 eV.", "Its bands, in r²SCAN, touch or overlap only slightly, and that functional can close a real gap."]}, "run_times": {"relaxation_and_ground_state": ["The learned potential PET-OMat, first guess at the structure, which DFT may not use (16 atoms): 6 s on 4 vCPUs (AMD EPYC).", "r²SCAN single point, 2 runs (16 atoms, spin-polarised): 1.9 min (98 k-points, light settings) and 4.3 min (3×3×3 k-mesh) on 4 vCPUs (Intel Xeon).", "r²SCAN single point, 6 runs (spin-polarised, light settings): from 67 s (32 atoms, 49 k-points) to 9.2 min (32 atoms, 64 k-points) on 16 vCPUs (Intel Xeon), summing to 21 min.", "r²SCAN relaxation, 5 runs (spin-polarised): from 99 s (16 atoms, 5×5×5 k-mesh, 4 steps) to 6.7 min (16 atoms, 784 k-points, 2 steps) on 16 vCPUs (Intel Xeon), summing to 25 min.", "r²SCAN single point with band energies, 4 runs (16 atoms, 784 k-points, spin-polarised): from 4.5 min (bands at 92 k-points) to 10 min (bands at 19 k-points) on 16 vCPUs, summing to 30 min.", "r²SCAN single point with density of states (16 atoms, 4×4×4 k-mesh, 8×8×8 k-mesh for the density of states, spin-polarised): 1.8 min on 16 vCPUs (Intel Xeon).", "r²SCAN+SOC single point with density of states (16 atoms, 4×4×4 k-mesh, 8×8×8 k-mesh for the density of states): 6.6 min on 16 vCPUs (Intel Xeon).", "r²SCAN+SOC single point with band energies (16 atoms, 4×4×4 k-mesh, bands at 14 k-points): 3.6 min on 16 vCPUs (Intel Xeon).", "Together these used 24 vCPU-hours."]}}